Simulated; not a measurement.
{"formula": "MgCu2", "space_group": "Fd-3m", "property": "the elastic constants, and the bulk, shear and Young's moduli", "method": {"name": "small strains, starting from the crystal as relaxed in RPBE", "program": "our DFT code", "run_in": "RPBE", "as_run": ["The strained cells have a Gaussian smearing of 0.1 eV, on a k-mesh whose supercell is about 100 Å across.", "Our DFT code strained the relaxed crystal, in RPBE."], "in_general": "The cell is strained slightly along each independent direction, its atoms are relaxed, and the elastic constants are read from the stresses, in the ground state's own method and magnetic order. The moduli are Hill's means for a dense polycrystal at 0 K. They say how a perfect crystal gives at first, and nothing of when it yields or breaks. Our DFT code, VASP or ABINIT gives the forces and stresses, and our own scripts fit the constants to them. Outside our DFT code they also relax the atoms, and they correct VASP's stress for its cutoff."}, "notes": ["Our DFT code strained the relaxed crystal, in RPBE."], "values": {"bulk_modulus_in_GPa": 83, "shear_modulus_in_GPa": 35, "Young's_modulus_in_GPa": 93}, "structure": {"origin_choice": 2, "cell": {"a": 7.126}, "sites": [["Mg", "8a", 0.125, 0.125, 0.125], ["Cu", "16d", 0.5, 0.5, 0.5]], "relaxed_in": "RPBE", "starting_structure": "a measured one from the Crystallography Open Database"}, "notes_on_the_results": {"notes": ["Elastic constants in GPa (atoms relaxed under strains of about 2%): C₁₁ = 120, C₁₂ = 65.3, C₄₄ = 42.4.", "A polycrystal, by Hill's mean: bulk modulus 83.5 GPa, shear modulus 35.5 GPa, Young's modulus 93.3 GPa, Poisson's ratio 0.31.", "The strained cells have a Gaussian smearing of 0.1 eV, on a k-mesh whose supercell is about 100 Å across. A Gaussian smearing of 0.1 eV, as here, can hide a softness that comes from flat bands at the Fermi level, and this calculation tests neither that width nor its k-mesh."]}, "run_times": {"this_calculation": ["Our DFT code, RPBE relaxation in a fixed cell for the elastic constants, 2 runs (6 atoms, 20×20×20 k-mesh, 3 steps): 5.3 to 7.3 min each on 4 vCPUs (Intel Xeon)."]}}